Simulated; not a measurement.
{"material": "AlN with Mg on 12.5% of the cation sites and Si on 12.5% of the cation sites, stress-free", "series": ["AlN with 6 Mg on cation sites and 6 X on cation sites, in a cell of 48 formula units, stress-free: the element X changes", "AlN with n Mg on cation sites and n Si on cation sites, in a cell of 48 formula units, stress-free: the number n changes", "AlN with 6 X on cation sites and 6 Si on cation sites, in a cell of 48 formula units, stress-free: the element X changes"], "method": "Plane-wave PAW DFT in our DFT code, with static nuclei, in a neutral periodic cell of 48 formula units, Al36Mg6Si6N48. Structures were searched with the learned potential PET-MAD, which also proposed the steps, and relaxed on r²SCAN+rVV10's forces at the k-point (¼, ¼, ¼). Values in r²SCAN, PBEsol and LDA are each relaxed again in that functional, on its own lattice, and HSE06's are single points on the r²SCAN+rVV10 structures. Energies, gaps and charges are taken on four k-points that include Γ, after a search for lower electronic states, which also tries spin in the main method, and in the others if the gap is narrow. A gap is between the last filled and the first empty level there, a defect's included. The smooth cutoff is centred at 570 eV, or 510 eV in HSE06. The cell's size and c/a are free, and it keeps its hexagonal or cubic shape. The cations are in one fixed quasi-random arrangement. Coordinations are Hoppe's effective ones, with their weighted bond lengths. The layered structure is the wurtzite's own cell, relaxed with each column's mean buckling held at zero, so it needn't be a minimum. Rock salt and zinc blende have a quasi-random arrangement of their own. Two cells' levels are lined up by the mean electrostatic potential at their N atoms. There is no vibrational, surface or interface energy.", "known_errors": ["The checks against measurements give mean differences, for r²SCAN+rVV10 unless another method is named. Our marks were set beforehand. A value's is in brackets, and changes between compositions or stresses have to be within 50% of their size, with 80% going the right way.", "The lattice constant a, against AlScN and GaScN films: 0.8% off on 13 values (mark 1%); the changes are 31% off; 9 of 9 go the right way. This met our marks.", "The ratio c/a, against AlScN, AlBN, GaScN and ZnMgO films: 0.9% off on 20 values (mark 1.5%); the changes are 33% off; 12 of 12 go the right way. This met our marks.", "The HSE06 gap, against AlScN, AlBN, AlYN and ZnMgO films: 12% off on 13 values (mark 10%); the changes are 39% off; 7 of 8 go the right way. This missed our marks.", "The dopant's share past which rock salt is lower than wurtzite, against where it first appears in films: 33% off on 4 values (mark 25%). This missed our marks. It's 49% against 35 to 40% in AlScN, 37% against 58% in ZnMgO, and 19% against 30% in AlCrN.", "Other dopants weren't checked, nor the effects of vacancies or strain.", "VASP's r²SCAN+rVV10 differs by 1% on 7 energies (of 339 meV per formula unit on average).", "In undoped crystals, on 33 energies (of 350 meV per formula unit on average), the differences from the RPA are 3% for r²SCAN+rVV10, 5% for r²SCAN, 9% for PBEsol, 6% for LDA and 4% for HSE06.", "A doped cell's stress-free phases are searched twice, the second time harder. So a lower form may remain.", "Another quasi-random arrangement of the dopants changed 36 energies between phases by 5% on average, and 27 meV per formula unit at most."], "energy_over_the_wurtzite_phase_meV_per_formula_unit": {"layered hexagonal (held flat)": {"r²SCAN+rVV10": 221.0, "r²SCAN": 231.3, "PBEsol": 184.8, "LDA": 179.8, "HSE06": 219.0, "methods_agree_on_the_sign": "yes"}, "rock salt": {"r²SCAN+rVV10": 303.4, "r²SCAN": 345.4, "PBEsol": 208.8, "LDA": 191.0, "HSE06": 296.3, "methods_agree_on_the_sign": "yes"}, "zinc blende": {"r²SCAN+rVV10": 8.1, "r²SCAN": 8.5, "PBEsol": 6.6, "LDA": 6.4, "HSE06": 11.9, "methods_agree_on_the_sign": "yes"}}, "lowest_of_these": {"r²SCAN+rVV10": "wurtzite", "r²SCAN": "wurtzite", "PBEsol": "wurtzite", "LDA": "wurtzite", "HSE06": "wurtzite"}, "changes": {"from": "AlN, stress-free", "the layered hexagonal (held flat) phase's energy over the wurtzite phase's, in meV per formula unit": {"r²SCAN+rVV10": 3.6, "r²SCAN": 3.9, "PBEsol": 0.1, "LDA": -1.4, "HSE06": 3.1, "methods_agree_on_the_sign": "too close to tell"}, "the rock salt phase's energy over the wurtzite phase's, in meV per formula unit": {"r²SCAN+rVV10": 2.5, "r²SCAN": 3.2, "PBEsol": 0.1, "LDA": -3.0, "HSE06": 5.9, "methods_agree_on_the_sign": "no"}, "the zinc blende phase's energy over the wurtzite phase's, in meV per formula unit": {"r²SCAN+rVV10": -39.8, "r²SCAN": -39.8, "PBEsol": -37.9, "LDA": -38.7, "HSE06": -40.4, "methods_agree_on_the_sign": "yes"}, "the wurtzite phase's gap, in eV": {"r²SCAN+rVV10": -1.29, "r²SCAN": -1.3, "PBEsol": -1.18, "LDA": -1.26, "HSE06": -1.23, "methods_agree_on_the_sign": "yes"}, "the wurtzite phase's last filled and first empty levels, in eV": {"HSE06": [0.96, -0.28]}}, "phases": {"wurtzite": {"search": "PET-MAD relaxed 51 starts, of which 51 kept this phase, and r²SCAN+rVV10 refined 2.", "r²SCAN+rVV10": {"a_A": 3.114, "c_A": 4.981, "c_over_a": 1.6, "mean_u": 0.382, "least_and_most_buckling_of_a_column_A": [0.43, 0.69], "volume_per_cation_site_A3": 20.91, "by_element": {"Al": {"coordination": 3.9, "bond_A": 1.884, "bader_charge_e": 2.5}, "Si": {"coordination": 3.9, "bond_A": 1.774, "bader_charge_e": 3.15}, "Mg": {"coordination": 3.9, "bond_A": 2.027, "bader_charge_e": 1.69}, "N": {"coordination": 3.8, "bond_A": 1.875, "bader_charge_e": -2.48}}}, "r²SCAN": {"a_A": 3.118, "c_A": 4.989}, "PBEsol": {"a_A": 3.123, "c_A": 4.993}, "LDA": {"a_A": 3.098, "c_A": 4.952}, "gap_eV": {"r²SCAN+rVV10": 3.6, "r²SCAN": 3.6, "PBEsol": 2.93, "LDA": 3.16, "HSE06": 4.4}}, "layered hexagonal (held flat)": {"r²SCAN+rVV10": {"a_A": 3.301, "c_A": 4.137, "c_over_a": 1.253, "mean_u": 0.5, "least_and_most_buckling_of_a_column_A": [0.0, 0.0], "volume_per_cation_site_A3": 19.52, "by_element": {"Al": {"coordination": 4.6, "bond_A": 1.942, "bader_charge_e": 2.52}, "Si": {"coordination": 4.5, "bond_A": 1.838, "bader_charge_e": 3.16}, "Mg": {"coordination": 4.8, "bond_A": 2.059, "bader_charge_e": 1.71}, "N": {"coordination": 4.5, "bond_A": 1.934, "bader_charge_e": -2.5}}}, "r²SCAN": {"a_A": 3.305, "c_A": 4.142}, "PBEsol": {"a_A": 3.314, "c_A": 4.143}, "LDA": {"a_A": 3.288, "c_A": 4.103}, "gap_eV": {"r²SCAN+rVV10": 3.62, "r²SCAN": 3.64, "PBEsol": 2.95, "LDA": 2.98, "HSE06": 4.33}, "last_filled_and_first_empty_levels'_shifts_from_the_wurtzite_phase_eV": {"HSE06": [0.39, 0.32]}}, "rock salt": {"search": "PET-MAD relaxed 51 starts, of which 51 kept this phase, and r²SCAN+rVV10 refined 2.", "r²SCAN+rVV10": {"a_A": 4.044, "volume_per_cation_site_A3": 16.53, "by_element": {"Al": {"coordination": 5.9, "bond_A": 2.019, "bader_charge_e": 2.54}, "Si": {"coordination": 5.9, "bond_A": 1.936, "bader_charge_e": 3.14}, "Mg": {"coordination": 5.9, "bond_A": 2.096, "bader_charge_e": 1.71}, "N": {"coordination": 5.8, "bond_A": 2.013, "bader_charge_e": -2.51}}}, "r²SCAN": {"a_A": 4.049}, "PBEsol": {"a_A": 4.055}, "LDA": {"a_A": 4.02}, "gap_eV": {"r²SCAN+rVV10": 4.39, "r²SCAN": 4.38, "PBEsol": 3.59, "LDA": 3.73, "HSE06": 5.08}, "last_filled_and_first_empty_levels'_shifts_from_the_wurtzite_phase_eV": {"HSE06": [0.06, 0.74]}}, "zinc blende": {"search": "PET-MAD relaxed 51 starts, of which 51 kept this phase, and r²SCAN+rVV10 refined 2.", "r²SCAN+rVV10": {"a_A": 4.374, "volume_per_cation_site_A3": 20.93, "by_element": {"Al": {"coordination": 3.9, "bond_A": 1.888, "bader_charge_e": 2.49}, "Si": {"coordination": 3.9, "bond_A": 1.77, "bader_charge_e": 3.14}, "Mg": {"coordination": 4.0, "bond_A": 2.03, "bader_charge_e": 1.69}, "N": {"coordination": 3.8, "bond_A": 1.877, "bader_charge_e": -2.47}}}, "r²SCAN": {"a_A": 4.38}, "PBEsol": {"a_A": 4.386}, "LDA": {"a_A": 4.351}, "gap_eV": {"r²SCAN+rVV10": 3.0, "r²SCAN": 3.04, "PBEsol": 2.37, "LDA": 2.4, "HSE06": 3.7}, "last_filled_and_first_empty_levels'_shifts_from_the_wurtzite_phase_eV": {"HSE06": [-0.21, -0.91]}}}, "r²SCAN+rVV10_structure_of_the_wurtzite_phase": {"cell_A": [[9.341, 0.0, 0.0], [0.0, 10.786, 0.0], [0.0, 0.0, 9.962]], "fractional_positions": {"Al": "0.9993 0.9948 0.9997; 0.1694 0.2517 0.9991; 0.0015 0.1665 0.2501; 0.1643 0.4144 0.2517; 0.0015 0.9987 0.5018; 0.1681 0.2498 0.5022; 0.0004 0.1668 0.7492; 0.1647 0.4163 0.7449; 0.0008 0.4983 0.9979; 0.9959 0.6648 0.2516; 0.1684 0.9202 0.2518; 0.0003 0.5022 0.5034; 0.1594 0.7515 0.5016; 0.9995 0.6681 0.7495; 0.1653 0.9124 0.7510; 0.3326 0.1658 0.2479; 0.4986 0.4180 0.2488; 0.4981 0.2496 0.5018; 0.3295 0.4998 0.0013; 0.5002 0.7457 0.9964; 0.5021 0.9221 0.2529; 0.5046 0.7517 0.4997; 0.5012 0.9119 0.7525; 0.8336 0.2527 0.9968; 0.6662 0.1669 0.2509; 0.6655 0.0003 0.5023; 0.8330 0.2462 0.5024; 0.6633 0.1695 0.7484; 0.8336 0.4166 0.7481; 0.6706 0.4984 0.9982; 0.8307 0.7520 0.9969; 0.8301 0.9208 0.2546; 0.6660 0.5004 0.5015; 0.8348 0.7528 0.5028; 0.6699 0.6668 0.7480; 0.8347 0.9179 0.7510", "Si": "0.1685 0.7470 0.0001; 0.4997 0.2565 0.0028; 0.3341 0.6615 0.2507; 0.3301 0.4979 0.5000; 0.8358 0.4160 0.2536; 0.6690 0.6647 0.2542", "Mg": "0.3376 0.9987 0.9902; 0.3332 0.9999 0.5027; 0.3359 0.1664 0.7491; 0.5003 0.4171 0.7471; 0.3327 0.6704 0.7455; 0.6657 0.0018 0.9953", "N": "0.9982 0.9991 0.1906; 0.1642 0.2531 0.1902; 0.9998 0.1677 0.4387; 0.1715 0.4243 0.4395; 0.0006 0.0016 0.6919; 0.1544 0.2557 0.6874; 0.0010 0.1650 0.9435; 0.1661 0.4192 0.9401; 0.9900 0.4952 0.1941; 0.1756 0.7405 0.1872; 0.9964 0.6640 0.4373; 0.1544 0.9083 0.4345; 0.9979 0.5018 0.6915; 0.1529 0.7517 0.6850; 0.0084 0.6673 0.9510; 0.1560 0.8970 0.9469; 0.3343 0.9984 0.2003; 0.5033 0.2551 0.1852; 0.3328 0.1812 0.4335; 0.4911 0.4266 0.4385; 0.3317 0.9863 0.7069; 0.5107 0.2477 0.6808; 0.3447 0.1863 0.9562; 0.4997 0.4170 0.9619; 0.3296 0.5070 0.1952; 0.5013 0.7316 0.1980; 0.3312 0.6577 0.4303; 0.5117 0.9091 0.4367; 0.3216 0.4973 0.6695; 0.5141 0.7488 0.6821; 0.3231 0.6665 0.9551; 0.5051 0.8994 0.9377; 0.6684 0.0030 0.1998; 0.8329 0.2631 0.1927; 0.6670 0.1700 0.4379; 0.8342 0.4159 0.4304; 0.6695 0.0017 0.6938; 0.8341 0.2508 0.6915; 0.6574 0.1879 0.9431; 0.8361 0.4189 0.9404; 0.6786 0.5038 0.1991; 0.8213 0.7450 0.1936; 0.6700 0.6640 0.4287; 0.8338 0.9168 0.4435; 0.6801 0.5060 0.6842; 0.8348 0.7503 0.6917; 0.6684 0.6608 0.9420; 0.8431 0.9108 0.9380"}}, "run_times": ["one phase's search with PET-MAD, and its r²SCAN+rVV10 relaxations in our DFT code, 6 runs (96 atoms): 100 to 359 s each on 8 vCPUs (AMD EPYC, Intel Xeon).", "one route's r²SCAN+rVV10 relaxations and elastic bands in our DFT code, with starts and steps from PET-MAD (96 atoms): 644 s on 8 vCPUs (AMD EPYC).", "r²SCAN+rVV10 single points in our DFT code, with a search for lower electronic states and Bader charges (96 atoms): 507 s on 8 vCPUs (AMD EPYC).", "the phases, bands and saddle relaxed again in r²SCAN, in our DFT code, with steps from PET-MAD (96 atoms): 347 s on 8 vCPUs (AMD EPYC).", "r²SCAN single points in our DFT code, with a search for lower electronic states (96 atoms): 159 s on 8 vCPUs (Intel Xeon).", "the phases, bands and saddle relaxed again in PBEsol, in our DFT code, with steps from PET-MAD (96 atoms): 331 s on 8 vCPUs (AMD EPYC).", "PBEsol single points in our DFT code, with a search for lower electronic states (96 atoms): 98 s on 8 vCPUs (Intel Xeon).", "the phases, bands and saddle relaxed again in LDA, in our DFT code, with steps from PET-MAD (96 atoms): 781 s on 8 vCPUs (Intel Xeon).", "LDA single points in our DFT code, with a search for lower electronic states (96 atoms): 117 s on 8 vCPUs (Intel Xeon).", "HSE06 single points in our DFT code, with a search for lower electronic states (96 atoms): 572 s on 16 vCPUs (Intel Xeon)."]}